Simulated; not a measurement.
{"formula": "AgSb2O6", "space_group": "C2/m", "property": "electronic permittivity and Born charges", "method": {"name": "HSE06 perturbation theory, with the ions held, on the structure from r²SCAN, in its magnetic order", "program": "dft", "known_error": "In our tests of HSE06 on 15 magnetic insulators, beside four in which it gave no value or didn't finish, the electronic permittivity was typically 6% from the measured one, and no crystal's mean error was much over 10%, except in two compounds of Eu, whose values were 20 and 51% too high, but no tested crystal had a moment on a 4d or 5d metal."}, "notes": ["The indices and the reflectance, at normal incidence, hold well below the gap and above the vibrations, and the polarisability is by Clausius and Mossotti's relation. A single permittivity is a mean over directions, and the single index and the reflectance follow from the mean electronic permittivity. The principal indices are listed lowest first, and the birefringence is their spread.", "Tensors have x along a and y in the plane of a and b, and a Born tensor is that of the atom at its site's listed position, with a row for each direction of the field. An element's sites are numbered in the structure's order.", "The structure's stability wasn't tested in HSE06.", "The values leave out spin–orbit coupling.", "The remaining notes are on the crystal's structure and ground state.", "r²SCAN can choose the wrong magnetic order, or give one to a crystal that really has none."], "caution": "Some of these results are doubtful; see the notes after them.", "values": {"electronic_permittivity": 5.09, "refractive_index": 2.26, "principal_refractive_indices": [2.098, 2.114, 2.53], "birefringence": 0.433, "reflectance_below_the_gap": 0.149, "electronic_polarisability_Å3_per_formula_unit": 15.8, "electronic_permittivity_tensor": [[5.68, 0, 0.96], [0, 4.47, 0], [0.96, 0, 5.13]], "born_charges_e": [{"site": "Ag", "mean": 2.81, "tensor": [[3.19, 0, 0.52], [0, 2.2, 0], [0.62, 0, 3.04]]}, {"site": "Sb", "mean": 4.84, "tensor": [[5.35, 0, 0.52], [0, 5.1, 0], [0.18, 0, 4.06]]}, {"site": "O1", "mean": -2.29, "tensor": [[-2.32, 0, -1.29], [0, -2.31, 0], [-1.16, 0, -2.25]]}, {"site": "O2", "mean": -1.97, "tensor": [[-2.32, 0.22, 0.26], [0.21, -1.94, 0.48], [0.34, 0.43, -1.67]]}]}, "structure": {"cell": {"a": 5.233, "b": 9.238, "c": 4.783, "beta": 95.48}, "sites": [["Ag", "2a", 0, 0, 0], ["Sb", "4h", 0, 0.3312, 0.5], ["O", "4i", 0.3483, 0, 0.2752], ["O", "8j", 0.2029, 0.183, 0.7258]], "relaxed_in": "r²SCAN", "starting_structure": "a calculated one, made by putting other elements into a structure from the Materials Project or the Crystallography Open Database and relaxing it with the learned potential PET-OMat"}, "ground_state": {"method": "r²SCAN", "program": "dft", "energy_above_hull_meV_per_atom": 31, "magnetic_order": "antiferromagnetic", "kind_of_order_is_decided_in_this_method": false}, "notes_on_the_results": {"notes": ["Where the gap without exact exchange is narrow or closed, as it is here, HSE06's electronic permittivity can be far off.", "The remaining notes are on the crystal's structure and ground state.", "The crystal's relaxation began in space group P-31m with 9 atoms in the primitive cell, and didn't keep that symmetry.", "The magnetic order is undecided, since the states that were compared may fill their orbitals differently.", "Against the structure on which the magnetic orders were first compared, the lowest one's relaxation strains the crystal by up to 5.1% and shifts atoms by up to 0.11 Å.", "Without a U, the gap in r²SCAN of a compound with moments on an open d shell can be several times too narrow."]}, "run_times": {"this_property": ["HSE06 single point (18 atoms, 40 k-points, spin-polarised): 31 s on 16 vCPUs (AMD EPYC).", "HSE06 DFPT permittivity and Born charges with their ground state (18 atoms, 40 k-points, further k-points of its own for the field's response, spin-polarised): 6.1 min on 32 vCPUs (AMD EPYC).", "Together these used 3.4 vCPU-hours."]}}